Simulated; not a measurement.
{"formula": "LaAu3Ga4", "space_group": "P4/mmm", "property": "Bader charges", "method": {"name": "r²SCAN, with Bader's analysis of the density", "program": "our DFT code", "known_error": "In our tests on over 100 crystals, our DFT code's and VASP's mean charges of an element differed by 0.01 e in the median, and by about 0.3 e at most, in perchlorates, where our DFT code's match a calculation with all the electrons."}, "notes": ["A Bader charge is not an oxidation state: in a salt it's usually smaller, and in an alloy it also counts how the atoms share the space.", "Our own script averages the atoms' charges, and gives any maximum of the density on a bond between two like atoms of a non-metal or metalloid to those atoms.", "Electrons between the atoms, as in an electride, count as an atom's unless the density has a maximum there.", "The values leave out spin–orbit coupling."], "structure": {"cell": {"a": 4.363, "c": 8.501}, "sites": [["La", "1a", 0, 0, 0], ["Au", "1b", 0, 0, 0.5], ["Au", "2h", 0.5, 0.5, 0.1601], ["Ga", "4i", 0, 0.5, 0.3265]], "relaxed_in": "r²SCAN", "starting_structure": "a calculated one from the Alexandria database"}, "values": {"mean_charges_e": {"La": 1.69, "Au": -1.18, "Ga": 0.47}, "mean_basin_volumes_Å3": {"La": 22.6, "Au": 25.2, "Ga": 15.9}}, "ground_state": {"method": "r²SCAN", "program": "our DFT code", "energy_above_hull_meV_per_atom": 18, "magnetic_order": "none"}, "run_times": {"this_property": ["Our DFT code, r²SCAN single point with Bader charges (8 atoms, 512 k-points): 26 s on 4 vCPUs (AMD EPYC)."]}}